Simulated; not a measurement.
{"formula": "Zr5Au4In", "space_group": "P4/mmm", "property": "a calculation that gave no result", "of": {"calculation": "a Mössbauer calculation", "settings": {"element": "Au"}}, "method": {"name": "a Mössbauer calculation, for the crystal as relaxed in r²SCAN", "program": "dft"}, "caution": "The crystal's structure or ground state is in some doubt; see the notes after the results.", "structure": {"cell": {"a": 3.12, "c": 20.6}, "sites": [["Zr", "1a", 0, 0, 0], ["Zr", "2g", 0, 0, 0.1962], ["Zr", "2g", 0, 0, 0.3914], ["Au", "2h", 0.5, 0.5, 0.0979], ["Au", "2h", 0.5, 0.5, 0.2942], ["In", "1d", 0.5, 0.5, 0.5]], "relaxed_in": "r²SCAN", "starting_structure": "a calculated one from the Alexandria database"}, "ground_state": {"method": "r²SCAN", "program": "dft", "energy_above_hull_meV_per_atom": 57, "magnetic_order": "ferrimagnetic", "kind_of_order_is_decided_in_this_method": false}, "notes_on_the_results": {"notes": ["The electrons settled in another state when they were calculated again.", "The remaining notes are on the crystal's structure and ground state.", "The magnetic order is undecided, since the lowest states are too close to rank with confidence. DFT often gives a metal weak moments that the real one lacks, so this one's may not be real."]}, "run_times": {"this_calculation": ["r²SCAN single point with electric field gradients, 2 runs (10 atoms, 2,028 k-points, spin-polarised, 800 eV cutoff): 4.8 to 6.3 min each on 16 vCPUs (AMD EPYC)."]}}